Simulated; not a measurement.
{"formula": "YCo2", "space_group": "Fd-3m", "property": "shifts of the vibrations at Γ with pressure", "method": {"name": "harmonic modes at Γ, from force constants by displacements in r²SCAN, in cells with 2% less and more volume, with the shape and atoms relaxed, in the same magnetic order", "program": "The DFT code, with our own scripts for the modes and their slopes", "known_error": "In our only test on a metal, Sb, the slope was nearly twice the measured one, while in 14 insulators without moments, half of 62 measured slopes, all under 10 cm⁻¹ per GPa, were met within 0.4."}, "notes": ["A Grüneisen parameter is −d ln ν/d ln V, and a slope is that times the frequency over the bulk modulus, both at zero pressure and 0 K.", "In our tests, two codes' Grüneisen parameters differed by up to 0.15 for lines above 170 cm⁻¹, and mostly by up to 0.4 for those from 90 to 150, and none under 90 was compared. For a line near 90 cm⁻¹ that pressure softens fast, they were −5.9 and −4.4.", "In our tests on 20 non-magnetic metals in r²SCAN, 1.5 times the k-points along each axis changed the highest line's Grüneisen parameter by 3% or less in 18, and by 10 and 14% in the other two.", "The k-points can move a metal's low modes far: in our tests a denser mesh raised one by half in one metal, and made a large imaginary one real in another.", "Wavevectors q are in the reciprocal axes of the conventional cell.", "The remaining notes are on the crystal's structure and ground state.", "r²SCAN puts the magnetic metals Cr, Fe and Co too low in energy beside many of their compounds, so one that has been made can seem unstable, most of all where that element is among its competing phases.", "r²SCAN can give a metal moments that are too large, or that the real one lacks, and can choose the wrong order."], "caution": "Some of these results are doubtful; see the notes after them.", "values": {"highest_mode_slope_cm-1_per_GPa": 5.6, "highest_mode_gruneisen_parameter": 2.66, "least_gruneisen_parameter_of_modes_from_50_cm-1": 0.57, "modes": [{"frequency_cm-1": 124, "symmetry": "T1u", "allowed_in": "infrared", "gruneisen_parameter": 2.5, "slope_cm-1_per_GPa": 2.6, "kinetic_energy_and_motion": "Co 70%, Y 30%"}, {"frequency_cm-1": 177, "symmetry": "T2g", "allowed_in": "Raman", "gruneisen_parameter": 1.3, "slope_cm-1_per_GPa": 2.0, "kinetic_energy_and_motion": "Y 100%"}, {"frequency_cm-1": 188, "symmetry": "Eu", "allowed_in": "neither Raman nor infrared", "gruneisen_parameter": 2.32, "slope_cm-1_per_GPa": 3.7, "kinetic_energy_and_motion": "Co 100%"}, {"frequency_cm-1": 193, "symmetry": "T2u", "allowed_in": "neither Raman nor infrared", "gruneisen_parameter": 0.57, "slope_cm-1_per_GPa": 0.9, "kinetic_energy_and_motion": "Co 100%"}, {"frequency_cm-1": 204, "symmetry": "T1u", "allowed_in": "infrared", "gruneisen_parameter": 2.14, "slope_cm-1_per_GPa": 3.7, "kinetic_energy_and_motion": "Co 73%, Y 27%"}, {"frequency_cm-1": 246, "symmetry": "A2u", "allowed_in": "neither Raman nor infrared", "gruneisen_parameter": 2.66, "slope_cm-1_per_GPa": 5.6, "kinetic_energy_and_motion": "Co 100%"}], "bulk_modulus_GPa": 117}, "structure": {"origin_choice": 2, "cell": {"a": 7.174}, "sites": [["Y", "8a", 0.125, 0.125, 0.125], ["Co", "16d", 0.5, 0.5, 0.5]], "relaxed_in": "r²SCAN", "starting_structure": "a measured one from the Crystallography Open Database"}, "ground_state": {"method": "r²SCAN", "program": "dft", "energy_above_hull_meV_per_atom": 51, "magnetic_order": "ferromagnetic"}, "notes_on_the_results": {"notes": ["If it's really a metal, free electrons largely hide the infrared lines.", "Its harmonic spectrum, by frozen waves, leaves it unsettled whether any mode is imaginary. The lowest came out at 20i cm⁻¹ at q = (1/4, 1/4, 0)."]}, "run_times": {"this_property": ["r²SCAN relaxation in a fixed cell, 3 runs (6 atoms, 1,024 k-points, spin-polarised, 1 step): 7 to 8 s each on 16 vCPUs (AMD EPYC), summing to 22 s.", "r²SCAN finite-difference Γ-point phonons with their ground state, 3 runs (6 atoms, 1,024 k-points, spin-polarised): 1.8 to 2.5 min each on 16 vCPUs (Intel Xeon), summing to 6.8 min.", "Together these used 1.9 vCPU-hours."]}}